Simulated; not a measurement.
{"formula": "In3SbS6", "space_group": "P2_1/m", "property": "Seebeck coefficient against doping and temperature", "of": {"carriers": "electrons"}, "method": {"name": "Boltzmann equation at a constant relaxation time, on HSE06's bands with spin–orbit coupling, as our own script fitted them to its levels and r²SCAN's", "program": "The DFT code and BoltzTraP2 26.3.1", "known_error": "In our only tests with gaps over 1 eV in r²SCAN, on three oxides and TiCoSb, whose gaps reach 2.2 eV, it fell short of all 14 measured coefficients, typically by a third. Our checks add no k-points between the lines that a note describes, so a value can occasionally be off by several times what they show, above all where many bands cross near an edge, as in a supercell."}, "notes": ["Each mass is that of one parabolic band with as many electrons and the same conductivity or Seebeck coefficient.", "The values without an axis are for grains of all orientations side by side. In so low a symmetry the axes are the conductivity's principal ones, which are found anew at each doping and temperature.", "While one sign of carrier conducts, the coefficient depends on how the relaxation time changes with energy, and not on its length. The second set of values has scattering in proportion to the density of states, which in doped crystals missed measurements by more, nearly always falling short, and sometimes had the wrong sign.", "The highest power factor is sought among the dopings of 10¹⁷ to 10²¹ per cm³ that give the coefficient the carriers' own sign, and leave the Fermi level within 0.5 eV of the gap.", "Doping only moves the Fermi level in the static crystal's bands, which is crude at 10²¹ per cm³. Phonon drag and polarons are left out, and whether the crystal can be so doped or so heated isn't calculated.", "The remaining notes are on the crystal's structure and ground state.", "The gap in r²SCAN+rVV10 is typically 20 to 30% too narrow, by our tests."], "structure": {"cell": {"a": 10.661, "b": 3.86, "c": 12.474, "beta": 116.49}, "sites": [["In", "2e", 0.0292, 0.25, 0.1329], ["In", "2e", 0.2212, 0.25, 0.7125], ["In", "2e", 0.6216, 0.25, 0.4696], ["Sb", "2e", 0.4109, 0.25, 0.0915], ["S", "2e", 0.0138, 0.25, 0.7531], ["S", "2e", 0.3505, 0.25, 0.3913], ["S", "2e", 0.475, 0.25, 0.7447], ["S", "2e", 0.6463, 0.25, 0.0896], ["S", "2e", 0.8345, 0.25, 0.4341], ["S", "2e", 0.8371, 0.25, 0.9185]], "relaxed_in": "r²SCAN+rVV10", "starting_structure": "a calculated one from the Alexandria database"}, "values": {"net_doping_per_cm3": [1e+18, 1e+19, 1e+20, 1e+21], "seebeck_coefficient_microvolt_per_K": {"300 K": [-543, -346, -155, -48], "600 K": [-624, -426, -232, -89], "900 K": [-680, -482, -288, -121]}, "seebeck_coefficient_with_scattering_by_density_of_states_microvolt_per_K": {"300 K": [-492, -298, -121, 1], "600 K": [-578, -380, -188, -24], "900 K": [-625, -427, -231, -54]}, "seebeck_coefficient_by_axis_microvolt_per_K": {"best conducting": {"300 K": [-544, -346, -155, -36], "600 K": [-616, -418, -223, -77], "900 K": [-668, -470, -275, -110]}, "second": {"300 K": [-534, -335, -139, -74], "600 K": [-612, -414, -222, -123], "900 K": [-678, -480, -290, -150]}, "third": {"300 K": [-563, -369, -203, -53], "600 K": [-703, -505, -312, -91], "900 K": [-742, -544, -342, -121]}}, "conductivity_over_relaxation_time_1e18_per_ohm_m_s": {"300 K": [0.048, 0.47, 4.4, 29], "600 K": [0.039, 0.39, 3.7, 27], "900 K": [0.032, 0.32, 3.1, 24]}, "conductivity_over_relaxation_time_by_axis_1e18_per_ohm_m_s": {"best conducting": {"300 K": [0.1, 1.0, 9.8, 52], "600 K": [0.083, 0.83, 7.9, 50], "900 K": [0.066, 0.65, 6.3, 45]}, "second": {"300 K": [0.029, 0.29, 2.6, 20], "600 K": [0.022, 0.21, 2.0, 18], "900 K": [0.017, 0.17, 1.6, 16]}, "third": {"300 K": [0.0091, 0.09, 0.87, 15], "600 K": [0.012, 0.12, 1.2, 14], "900 K": [0.014, 0.14, 1.4, 12]}}, "fermi_level_above_the_conduction_band_bottom_eV": {"300 K": [-0.1, -0.04, 0.04, 0.22], "600 K": [-0.26, -0.14, -0.01, 0.2], "900 K": [-0.44, -0.26, -0.07, 0.17]}, "conductivity_mass_in_electron_masses": {"300 K": [0.59, 0.6, 0.63, 0.98], "600 K": [0.73, 0.73, 0.76, 1.0], "900 K": [0.88, 0.88, 0.91, 1.2]}, "seebeck_mass_in_electron_masses": {"300 K": [1.5, 1.5, 1.4, 1.6], "600 K": [1.4, 1.4, 1.4, 1.6], "900 K": [1.4, 1.4, 1.4, 1.5]}, "highest_power_factor_over_relaxation_time_1e10_W_per_m_K2_s": {"300 K": 11, "600 K": 23, "900 K": 37}, "doping_at_that_power_factor_per_cm3": {"300 K": 8e+19, "600 K": 3e+20, "900 K": 6e+20}, "seebeck_coefficient_at_that_power_factor_microvolt_per_K": {"300 K": -170, "600 K": -154, "900 K": -154}, "gap_of_these_bands_eV": 2.23}, "ground_state": {"method": "r²SCAN+rVV10", "program": "dft", "energy_above_hull_meV_per_atom": 32, "magnetic_order": "none"}, "notes_on_the_results": {"notes": ["The bands are r²SCAN's, corrected by a fit to HSE06's own levels at 36 k-points. Near the edges the fit misses a point that is left out of it by about 6 meV, on average.", "The bands have a gap of 2.23 eV, against a gap of 1.84 eV in r²SCAN with spin–orbit coupling.", "Within 0.3 eV of their bottom, the conduction bands have minima at the zone-boundary point k = (0, 0, 0.5) (one valley), at a point near k = (0, 0.15, 0) (2 valleys, 0.06 eV higher), at the zone-boundary point k = (0, 0.5, 0) (one valley, shared by 2 bands, 0.13 eV higher), at a point near k = (0.27, 0, −0.56) (2 valleys, 0.21 eV higher) and further off at other points. Here k is in the reciprocal axes of the conventional cell. Valleys with a barrier of under 15 meV between them count as one. Where two bands cross, the interpolation can make the crossing look like a valley.", "The sums count the calculated bands' states within 1.2 eV of the band edges, with BoltzTraP2's limit on the Fermi function's argument (fd._FD_XMAX) set to 60. For the second set, our script finds the mean squared velocity at each energy in bins of 0.005 meV, on up to eight randomly shifted k-meshes.", "BoltzTraP2 interpolated the bands from 2,429 k-points that symmetry leaves distinct, and misses further points near the edges by about 1 meV. The crystal's lattice planes lie up to 11.2 Å apart, so each k-point near a band edge was put on a line of 16 across the zone, at right angles to those planes. As a check, the sums were repeated with lines of half as many, and with a Fourier series that is smoother from one line to the next, each time with other random shifts. That changes the given tables of Seebeck coefficients and conductivities by 1% or less, with a coefficient's size taken as at least 86 μV/K and at most 500."]}, "run_times": {"this_property": ["r²SCAN single point (20 atoms, 18 k-points): 9 s on 4 vCPUs (AMD EPYC).", "r²SCAN single point (20 atoms, 84 k-points): 9 s on 16 vCPUs (AMD EPYC).", "r²SCAN single point with band energies, 4 runs (20 atoms, 18 k-points): from 6 s (bands at 20 k-points) to 13 s (bands at 72 k-points) on 16 vCPUs (AMD EPYC), summing to 39 s.", "r²SCAN+SOC single point with band energies, 9 runs (20 atoms, 18 k-points): from 13 s (bands at 6 k-points) to 77 s (bands at 80 k-points) on 16 vCPUs (AMD EPYC), summing to 7.0 min.", "Gaussian-process model of a hybrid's correction to the bands, 3 runs: 3 to 4 s each on 4 vCPUs (Intel Xeon), summing to 11 s.", "HSE06+SOC single point with band energies, 5 runs (20 atoms, 15 k-points, bands at 6 k-points, light settings): 51 to 80 s each on 32 vCPUs (AMD EPYC), summing to 6.0 min.", "r²SCAN+SOC single point with band energies, 26 runs (20 atoms, 18 k-points): from 56 s to 3.0 min (both of those: bands at 80 k-points) on 16 vCPUs (Intel Xeon), summing to 42 min.", "BoltzTraP2, band interpolation and Boltzmann transport, 3 runs (20 atoms, 17 bands): from 17 s (1,225 irreducible k-points) to 34 s (2,429 irreducible k-points) on 4 vCPUs (AMD EPYC), summing to 83 s.", "BoltzTraP2, band interpolation and search for valleys (20 atoms, 17 bands, 357 irreducible k-points): 3 s on 4 vCPUs (AMD EPYC).", "Together these used 17 vCPU-hours."]}}